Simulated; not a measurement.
{"material": "YRh₂ on SiGe(110)", "family": "metallic compounds on silicon and germanium", "design": {"semiconductor": "SiGe", "face": "(110)", "contact": "YRh2"}, "name": "YRh₂ on SiGe(110)", "semiconductor": "SiGe", "semiconductor_face": "(110)", "contact": "YRh2", "contact_structure": "relaxed from COD 1537870", "contact_space_group": "Fd-3m", "spin": "none, so any magnetic order is left out", "terminating_element": null, "segregated_element": null, "method": "Periodic cells of alternating semiconductor and contact, each with two interfaces and its own orientation of the contact, which takes the strain. The learned potential PET-MAD chose each cell's endings and arrangement. Our DFT code then relaxed all but the semiconductor's middle in r²SCAN (PAW, 480 eV). A barrier joins r²SCAN's Fermi level to the bulk's HSE06 band edges through the electrostatic potential in that middle, with spin–orbit coupling in the valence edge. It and the interface energy are means of the cell's two interfaces. The interface energy is against the bulk semiconductor and the strained contact, whose strain energy is the learned potential's, at the chemical potentials given, which are in the middle of any range that is left free, and against the pure element for any added atoms. That with no reservoir has each cell at the potentials that favour it least, of those that the two crystals allow. A relaxation has settled once its forces are under 0.12 eV/Å and the next step promises under 0.03 eV, or once they are under 0.35 eV/Å and two steps have gained under 0.03 eV.", "check_against_measurements": {"summary": "This method failed its comparison with measurements on such contacts. Against published barriers of 12 compound contacts on Si and Ge, half of them sputtered nitrides and most with one reading, it was 0.30 eV off (root mean square). The difference between two contacts was 0.36 eV off, which is worse than the 0.26 eV of predicting none, and had the right sign in only 7 of 18 pairs that differ by 0.2 eV or more. Three of the nitrides, including the worst miss, had an amorphous layer at the interface, which the calculation lacks, but it fails without them too. SiGe and interface energies are unchecked. So these values are this method's, and aren't known to be a real contact's.", "properties": {}}, "notes": ["every interface is clean and at 0 K; the search lets the outer 3 to 4 Å of each crystal mix, which for a reactive metal can take up most or all of the contact, as that may be only 11 Å thick", "the search is short and can miss the lowest arrangement, and the barriers have no image lowering or band bending", "the k-mesh is shifted to leave out the zone's centre, so states at a band's very edge aren't sampled; a negative barrier means that the Fermi level lies in the band, and its size is rough", "VASP supplied the band edges' small steps from the k-mesh to the true extrema, and the spin–orbit shift", "SiGe is an ordered crystal, which stands for the alloy with equal parts"], "caution": "Some of these results are doubtful; see the notes after them.", "electron_barrier_eV": 0.61, "hole_barrier_eV": 0.42, "hse06_band_gap_eV": 1.03, "interface_energy_J_per_m2": -0.18, "interface_energy_with_no_reservoir_J_per_m2": 0.09, "values_are": "means over the cells", "cells_without_a_result": 0, "barrier_standard_error_eV": 0.14, "barrier_standard_error_is": "from the difference between a cell's two interfaces", "chemical_potentials_against_the_elements_eV": {"Si": 0.01, "Ge": 0.01, "Y": -1.19, "Rh": -0.59}, "cells": [{"contact_face": "(100)", "contact_strains_percent": [4.6, -1.4], "area_angstrom2": 87.0, "formula": "Ge52Rh38Si52Y19", "electron_barrier_eV": 0.68, "hole_barrier_eV": 0.35, "interface_energy_J_per_m2": -0.2, "rough_electron_barriers_at_the_semiconductors_upper_and_lower_faces_from_the_field_in_its_middle_eV": [0.39, 0.97], "depth_of_the_deepest_atom_whose_bonding_differs_from_the_bulks_angstrom": 4.0, "k_mesh": [4, 2, 1], "largest_force_eV_per_angstrom": 0.088, "relaxation_settled": true, "thickest_mixed_layer_angstrom": 3.8, "contact_atoms": 57, "contact_atoms_over_3.6_angstrom_from_the_semiconductors": 21, "structure_from_the_learned_potential": {"lattice_angstrom": [[-7.841, 0.0, 0.0], [-3.921, -11.089, 0.0], [3.148, 0.868, 36.235]], "species": ["Y", "Y", "Y", "Rh", "Rh", "Rh", "Rh", "Rh", "Rh", "Y", "Y", "Y", "Si", "Ge", "Si", "Si", "Rh", "Si", "Rh", "Ge", "Ge", "Rh", "Rh", "Rh", "Ge", "Rh", "Si", "Ge", "Si", "Ge", "Si", "Ge", "Si", "Ge", "Si", "Si", "Ge", "Si", "Ge", "Ge", "Ge", "Si", "Si", "Si", "Si", "Si", "Si", "Ge", "Ge", "Ge", "Ge", "Si", "Si", "Si", "Si", "Ge", "Ge", "Ge", "Ge", "Si", "Si", "Si", "Si", "Ge", "Ge", "Ge", "Ge", "Si", "Si", "Si", "Si", "Ge", "Ge", "Ge", "Ge", "Si", "Si", "Si", "Si", "Ge", "Ge", "Ge", "Ge", "Si", "Si", "Si", "Si", "Ge", "Ge", "Ge", "Ge", "Si", "Si", "Si", "Si", "Ge", "Ge", "Ge", "Ge", "Ge", "Ge", "Ge", "Si", "Si", "Si", "Si", "Ge", "Si", "Si", "Ge", "Ge", "Ge", "Si", "Ge", "Si", "Y", "Ge", "Rh", "Ge", "Rh", "Ge", "Si", "Ge", "Rh", "Si", "Y", "Y", "Y", "Rh", "Rh", "Rh", "Si", "Rh", "Rh", "Y", "Y", "Y", "Rh", "Rh", "Rh", "Rh", "Rh", "Rh", "Y", "Y", "Y", "Rh", "Rh", "Rh", "Rh", "Rh", "Rh", "Y", "Y", "Y", "Rh", "Rh", "Rh", "Rh", "Rh", "Rh"], "cartesian_positions_angstrom": [[-1.304, -2.148, -15.912], [-9.026, -9.493, -15.886], [-5.333, -5.859, -15.838], [-6.31, -8.512, -15.058], [-6.266, -1.084, -14.825], [-2.309, -4.86, -14.718], [-8.202, -6.719, -14.743], [-4.403, -3.013, -14.547], [-4.304, -10.187, -14.491], [-3.038, -7.565, -13.916], [-3.24, -0.312, -13.772], [-7.359, -4.018, -13.688], [-4.319, -4.996, -13.214], [-8.226, -1.132, -13.225], [-9.994, -10.333, -13.219], [-2.476, -3.144, -13.147], [-6.021, -6.638, -13.048], [-5.695, -8.975, -12.847], [-8.1, -8.866, -12.838], [-5.45, -1.981, -12.674], [-8.343, -6.505, -12.191], [-2.472, -5.108, -11.72], [-3.822, -9.594, -11.588], [-1.532, -2.106, -11.325], [-4.344, -7.118, -11.29], [-5.363, -0.105, -11.083], [-6.987, -2.041, -10.859], [-9.43, -8.718, -10.715], [-3.197, -0.708, -10.276], [-5.572, -9.932, -9.816], [-8.04, -5.53, -9.876], [-6.116, -4.056, -9.74], [-4.02, -5.292, -9.775], [-1.906, -3.842, -9.653], [-10.949, -10.587, -9.411], [-10.001, -8.5, -8.106], [-3.863, -1.36, -7.931], [-5.913, -8.339, -7.994], [-7.984, -7.065, -7.992], [-3.97, -6.879, -7.905], [-7.713, -1.259, -7.752], [-5.842, -2.757, -7.744], [-1.878, -2.642, -7.644], [-7.839, -5.648, -5.96], [-3.9, -5.569, -5.89], [-3.939, 0.027, -5.944], [0.001, 0.083, -5.808], [-9.808, -9.638, -5.922], [-5.902, -9.649, -5.93], [-5.88, -4.211, -5.852], [-1.912, -4.201, -5.836], [-5.881, -2.772, -3.921], [-1.96, -2.772, -3.921], [-5.881, -8.317, -3.921], [-9.802, -8.317, -3.921], [-7.841, -6.931, -3.921], [-3.921, -6.931, -3.921], [-3.921, -1.386, -3.921], [-7.841, -1.386, -3.921], [-3.921, 0.0, -1.96], [0.0, 0.0, -1.96], [-3.921, -5.545, -1.96], [-7.841, -5.545, -1.96], [-5.881, -4.158, -1.96], [-1.96, -4.158, -1.96], [-5.881, -9.703, -1.96], [-9.802, -9.703, -1.96], [-5.881, -8.317, 0.0], [-9.802, -8.317, 0.0], [-1.96, -2.772, 0.0], [-5.881, -2.772, 0.0], [-3.921, -1.386, 0.0], [-7.841, -1.386, 0.0], [-3.921, -6.931, 0.0], [-7.841, -6.931, 0.0], [-3.921, -5.545, 1.96], [-7.841, -5.545, 1.96], [0.0, 0.0, 1.96], [-3.921, 0.0, 1.96], [-5.881, -9.703, 1.96], [-9.802, -9.703, 1.96], [-1.96, -4.158, 1.96], [-5.881, -4.158, 1.96], [-1.96, -2.772, 3.921], [-5.881, -2.772, 3.921], [-9.802, -8.317, 3.921], [-5.881, -8.317, 3.921], [-3.921, -6.931, 3.921], [-7.841, -6.931, 3.921], [-7.841, -1.386, 3.921], [-3.921, -1.386, 3.921], [-0.027, 0.032, 5.883], [-3.925, 0.04, 5.852], [-7.83, -5.618, 5.946], [-3.918, -5.533, 5.853], [-1.92, -4.205, 5.849], [-5.908, -4.18, 5.894], [-9.814, -9.7, 5.866], [-5.894, -9.648, 5.938], [-3.944, -1.455, 7.696], [-3.875, -6.934, 7.787], [-7.861, -1.377, 7.811], [-1.964, -2.761, 7.736], [-5.926, -2.759, 7.825], [-9.706, -8.408, 7.883], [-5.912, -8.296, 7.984], [-7.869, -6.857, 8.048], [-3.977, -5.364, 9.685], [-7.763, -0.115, 9.864], [-2.101, -3.834, 9.835], [-9.492, -9.959, 9.83], [-6.002, -9.902, 9.908], [-3.789, -0.507, 9.87], [-6.017, -4.078, 9.831], [-7.994, -5.424, 10.085], [-3.724, -8.258, 10.324], [-8.388, -2.216, 11.403], [-3.004, -1.988, 11.651], [-4.675, -6.205, 11.913], [-4.862, -10.925, 12.084], [-4.842, -3.654, 12.089], [-7.361, -10.835, 12.23], [-8.912, -7.75, 12.114], [-7.253, -5.915, 12.29], [-10.885, -9.588, 12.763], [-2.001, -4.798, 12.746], [-6.036, -1.234, 13.034], [-5.979, -8.463, 13.229], [-3.159, -7.453, 13.554], [-8.764, -9.661, 13.754], [-8.786, -2.218, 13.787], [-7.155, -4.057, 14.105], [-5.228, -5.504, 14.159], [-2.883, -0.505, 14.282], [-3.938, -3.082, 15.031], [-4.157, -10.645, 15.177], [-8.095, -6.782, 15.051], [-6.884, -2.258, 15.746], [-6.999, -9.56, 15.897], [-3.039, -5.891, 15.769], [-8.943, -4.049, 15.767], [-5.04, -0.31, 15.847], [-5.016, -7.666, 15.807], [-2.109, -1.309, 16.997], [-9.965, -8.706, 16.752], [-6.047, -4.894, 16.893], [-3.063, -4.056, 17.707], [-7.012, -0.436, 17.709], [-6.949, -7.688, 17.69], [-5.004, -2.175, 17.708], [-4.976, -9.562, 17.728], [-8.956, -5.889, 17.688], [-7.988, -10.409, 18.634], [-4.032, -6.791, 18.495], [-8.015, -3.142, 18.733], [-3.09, -2.189, 19.642], [-10.822, -9.65, 19.57], [-6.995, -5.858, 19.582], [-5.021, -4.037, 19.632], [-1.085, -0.358, 19.642], [-8.918, -7.753, 19.542]]}, "structure_relaxed_in_r2scan": {"lattice_angstrom": [[-7.841, 0.0, 0.0], [-3.921, -11.089, 0.0], [3.108, 0.814, 36.237]], "species": ["Y", "Y", "Y", "Rh", "Rh", "Rh", "Rh", "Rh", "Rh", "Y", "Y", "Y", "Si", "Ge", "Si", "Si", "Rh", "Si", "Rh", "Ge", "Ge", "Rh", "Rh", "Rh", "Ge", "Rh", "Si", "Ge", "Si", "Ge", "Si", "Ge", "Si", "Ge", "Si", "Si", "Ge", "Si", "Ge", "Ge", "Ge", "Si", "Si", "Si", "Si", "Si", "Si", "Ge", "Ge", "Ge", "Ge", "Si", "Si", "Si", "Si", "Ge", "Ge", "Ge", "Ge", "Si", "Si", "Si", "Si", "Ge", "Ge", "Ge", "Ge", "Si", "Si", "Si", "Si", "Ge", "Ge", "Ge", "Ge", "Si", "Si", "Si", "Si", "Ge", "Ge", "Ge", "Ge", "Si", "Si", "Si", "Si", "Ge", "Ge", "Ge", "Ge", "Si", "Si", "Si", "Si", "Ge", "Ge", "Ge", "Ge", "Ge", "Ge", "Ge", "Si", "Si", "Si", "Si", "Ge", "Si", "Si", "Ge", "Ge", "Ge", "Si", "Ge", "Si", "Y", "Ge", "Rh", "Ge", "Rh", "Ge", "Si", "Ge", "Rh", "Si", "Y", "Y", "Y", "Rh", "Rh", "Rh", "Si", "Rh", "Rh", "Y", "Y", "Y", "Rh", "Rh", "Rh", "Rh", "Rh", "Rh", "Y", "Y", "Y", "Rh", "Rh", "Rh", "Rh", "Rh", "Rh", "Y", "Y", "Y", "Rh", "Rh", "Rh", "Rh", "Rh", "Rh"], "cartesian_positions_angstrom": [[-1.24, -2.086, -15.812], [-8.936, -9.485, -15.845], [-5.338, -5.833, -15.807], [-6.251, -8.47, -15.09], [-6.26, -1.058, -14.805], [-2.251, -4.832, -14.726], [-8.187, -6.641, -14.754], [-4.382, -2.988, -14.533], [-4.316, -10.157, -14.536], [-3.002, -7.558, -13.954], [-3.206, -0.324, -13.65], [-7.34, -3.953, -13.603], [-4.283, -4.992, -13.215], [-8.123, -0.916, -13.032], [-9.983, -10.294, -13.216], [-2.501, -3.188, -13.104], [-5.968, -6.591, -13.056], [-5.679, -8.93, -12.847], [-8.075, -8.853, -12.943], [-5.412, -1.974, -12.639], [-8.302, -6.525, -12.196], [-2.455, -5.135, -11.714], [-3.832, -9.628, -11.592], [-1.523, -2.134, -11.367], [-4.242, -7.133, -11.324], [-5.393, -0.107, -11.078], [-6.981, -2.105, -10.852], [-9.422, -8.694, -10.803], [-3.207, -0.724, -10.269], [-5.581, -9.968, -9.798], [-8.047, -5.561, -9.849], [-6.106, -4.123, -9.754], [-4.02, -5.332, -9.761], [-1.899, -3.864, -9.655], [-10.903, -10.492, -9.361], [-10.036, -8.516, -8.044], [-3.9, -1.368, -7.944], [-5.921, -8.355, -7.971], [-8.007, -7.104, -7.971], [-3.987, -6.89, -7.875], [-7.742, -1.272, -7.809], [-5.868, -2.782, -7.769], [-1.916, -2.649, -7.646], [-7.848, -5.642, -5.956], [-3.913, -5.55, -5.881], [-3.952, 0.017, -5.941], [-0.005, 0.049, -5.827], [-9.825, -9.657, -5.896], [-5.905, -9.674, -5.92], [-5.898, -4.203, -5.854], [-1.92, -4.196, -5.837], [-5.881, -2.772, -3.921], [-1.96, -2.772, -3.921], [-5.881, -8.317, -3.921], [-9.802, -8.317, -3.921], [-7.841, -6.931, -3.921], [-3.921, -6.931, -3.921], [-3.921, -1.386, -3.921], [-7.841, -1.386, -3.921], [-3.921, 0.0, -1.96], [0.0, 0.0, -1.96], [-3.921, -5.545, -1.96], [-7.841, -5.545, -1.96], [-5.881, -4.158, -1.96], [-1.96, -4.158, -1.96], [-5.881, -9.703, -1.96], [-9.802, -9.703, -1.96], [-5.881, -8.317, 0.0], [-9.802, -8.317, 0.0], [-1.96, -2.772, 0.0], [-5.881, -2.772, 0.0], [-3.921, -1.386, 0.0], [-7.841, -1.386, 0.0], [-3.921, -6.931, 0.0], [-7.841, -6.931, 0.0], [-3.921, -5.545, 1.96], [-7.841, -5.545, 1.96], [0.0, 0.0, 1.96], [-3.921, 0.0, 1.96], [-5.881, -9.703, 1.96], [-9.802, -9.703, 1.96], [-1.96, -4.158, 1.96], [-5.881, -4.158, 1.96], [-1.96, -2.772, 3.921], [-5.881, -2.772, 3.921], [-9.802, -8.317, 3.921], [-5.881, -8.317, 3.921], [-3.921, -6.931, 3.921], [-7.841, -6.931, 3.921], [-7.841, -1.386, 3.921], [-3.921, -1.386, 3.921], [-0.018, 0.038, 5.882], [-3.916, 0.038, 5.848], [-7.834, -5.609, 5.942], [-3.914, -5.528, 5.839], [-1.925, -4.204, 5.844], [-5.908, -4.186, 5.89], [-9.801, -9.696, 5.87], [-5.89, -9.645, 5.938], [-3.936, -1.449, 7.689], [-3.832, -6.946, 7.761], [-7.87, -1.388, 7.794], [-1.96, -2.771, 7.725], [-5.916, -2.748, 7.796], [-9.682, -8.412, 7.886], [-5.892, -8.266, 7.96], [-7.86, -6.836, 8.06], [-3.952, -5.381, 9.666], [-7.779, -0.142, 9.84], [-2.094, -3.828, 9.838], [-9.543, -10.014, 9.846], [-5.954, -9.928, 9.833], [-3.774, -0.5, 9.858], [-5.975, -4.085, 9.788], [-7.964, -5.413, 10.109], [-3.685, -8.213, 10.321], [-8.42, -2.15, 11.389], [-3.027, -1.975, 11.632], [-4.674, -6.166, 11.92], [-4.892, -10.856, 12.056], [-4.886, -3.624, 12.055], [-7.394, -10.839, 12.252], [-8.936, -7.708, 12.057], [-7.245, -5.856, 12.327], [-10.856, -9.565, 12.711], [-2.014, -4.769, 12.748], [-6.046, -1.223, 13.063], [-6.016, -8.433, 13.199], [-3.173, -7.434, 13.576], [-8.766, -9.631, 13.774], [-8.795, -2.213, 13.77], [-7.146, -4.056, 14.12], [-5.236, -5.564, 14.226], [-2.926, -0.513, 14.299], [-3.972, -3.087, 15.023], [-4.211, -10.63, 15.125], [-8.139, -6.774, 15.021], [-6.874, -2.25, 15.745], [-6.985, -9.54, 15.909], [-3.03, -5.886, 15.814], [-8.948, -4.055, 15.789], [-5.081, -0.286, 15.888], [-5.008, -7.708, 15.831], [-2.108, -1.316, 17.001], [-9.989, -8.722, 16.705], [-6.067, -4.906, 16.864], [-3.068, -4.032, 17.711], [-7.023, -0.43, 17.705], [-6.963, -7.7, 17.694], [-5.036, -2.173, 17.736], [-4.994, -9.579, 17.741], [-8.967, -5.864, 17.737], [-7.992, -10.424, 18.664], [-4.054, -6.802, 18.511], [-7.986, -3.15, 18.778], [-3.083, -2.216, 19.632], [-10.817, -9.664, 19.537], [-6.986, -5.884, 19.56], [-5.015, -4.018, 19.612], [-1.074, -0.37, 19.674], [-8.898, -7.781, 19.489]]}}, {"contact_face": "(100)", "contact_strains_percent": [4.6, -1.4], "area_angstrom2": 87.0, "formula": "Ge52Rh41Si52Y25", "electron_barrier_eV": 0.49, "hole_barrier_eV": 0.55, "interface_energy_J_per_m2": -0.13, "rough_electron_barriers_at_the_semiconductors_upper_and_lower_faces_from_the_field_in_its_middle_eV": [0.69, 0.28], "k_mesh": [6, 2, 1], "largest_force_eV_per_angstrom": 0.036, "relaxation_settled": true, "thickest_mixed_layer_angstrom": 2.7, "contact_atoms": 66, "contact_atoms_over_3.6_angstrom_from_the_semiconductors": 36, "structure_from_the_learned_potential": {"lattice_angstrom": [[0.0, 5.545, 0.0], [-15.682, 0.0, 0.0], [-5.165, 2.393, 38.354]], "species": ["Rh", "Rh", "Rh", "Rh", "Rh", "Rh", "Y", "Y", "Y", "Si", "Rh", "Rh", "Rh", "Rh", "Rh", "Y", "Y", "Y", "Ge", "Si", "Si", "Ge", "Ge", "Si", "Ge", "Y", "Si", "Ge", "Ge", "Ge", "Si", "Ge", "Si", "Si", "Si", "Si", "Si", "Ge", "Si", "Ge", "Ge", "Ge", "Si", "Si", "Si", "Si", "Ge", "Ge", "Ge", "Ge", "Si", "Si", "Si", "Si", "Ge", "Ge", "Ge", "Ge", "Si", "Si", "Si", "Si", "Ge", "Ge", "Ge", "Ge", "Si", "Si", "Si", "Si", "Ge", "Ge", "Ge", "Ge", "Si", "Si", "Si", "Si", "Ge", "Ge", "Ge", "Ge", "Si", "Si", "Si", "Si", "Ge", "Ge", "Ge", "Ge", "Si", "Si", "Si", "Si", "Ge", "Ge", "Ge", "Ge", "Ge", "Si", "Si", "Si", "Si", "Ge", "Ge", "Ge", "Ge", "Si", "Ge", "Ge", "Ge", "Si", "Si", "Si", "Ge", "Ge", "Rh", "Si", "Ge", "Ge", "Si", "Si", "Y", "Y", "Y", "Rh", "Rh", "Rh", "Rh", "Rh", "Si", "Y", "Y", "Y", "Rh", "Rh", "Rh", "Rh", "Rh", "Rh", "Y", "Y", "Y", "Rh", "Rh", "Rh", "Rh", "Rh", "Rh", "Y", "Y", "Y", "Rh", "Rh", "Rh", "Rh", "Rh", "Rh", "Y", "Y", "Y", "Rh", "Rh", "Rh", "Rh", "Rh", "Rh", "Y", "Y", "Y"], "cartesian_positions_angstrom": [[-6.533, 4.972, -15.586], [-1.43, 2.177, -15.538], [-6.489, 2.255, -15.556], [-1.435, 4.972, -15.509], [-11.8, 2.251, -15.374], [-11.797, 4.956, -15.385], [-3.952, 0.909, -14.921], [-9.207, 0.836, -14.808], [-14.366, 0.782, -14.722], [-2.603, 3.613, -13.93], [-7.744, 3.627, -13.624], [-5.054, 3.617, -13.565], [-10.42, 3.583, -13.438], [-0.213, 3.471, -13.479], [-13.058, 3.568, -13.305], [-6.486, 0.791, -12.948], [-1.294, 0.779, -12.826], [-11.804, 0.87, -12.627], [-3.876, 5.366, -12.204], [-8.981, 2.183, -12.126], [-14.463, 2.162, -12.056], [-9.044, 5.164, -12.052], [-14.616, 4.96, -12.013], [-6.579, 3.379, -11.606], [-11.614, 3.715, -11.297], [-3.737, 2.7, -11.221], [-7.505, 4.991, -10.135], [-10.204, 1.972, -10.021], [-5.974, 1.321, -9.837], [-1.771, 1.269, -9.814], [-15.517, 5.436, -9.789], [-13.777, 1.506, -9.782], [-11.777, 0.11, -9.737], [-3.85, 5.515, -9.77], [-1.905, 2.684, -7.884], [-5.947, 2.668, -7.844], [-9.835, 2.875, -7.848], [-7.828, 4.148, -7.887], [-13.657, 2.84, -7.81], [-3.935, 4.016, -7.869], [-11.748, 4.301, -7.75], [-15.659, 4.104, -7.82], [-11.757, 0.076, -5.807], [-7.848, -0.005, -5.916], [-3.912, -0.056, -5.925], [0.004, -0.002, -5.891], [-13.724, 1.411, -5.879], [-9.786, 1.422, -5.91], [-5.871, 1.338, -5.865], [-1.964, 1.362, -5.882], [-9.802, 2.772, -3.921], [-5.881, 2.772, -3.921], [-1.96, 2.772, -3.921], [-13.722, 2.772, -3.921], [-11.762, 4.158, -3.921], [-7.841, 4.158, -3.921], [-3.921, 4.158, -3.921], [0.0, 4.158, -3.921], [-7.841, 0.0, -1.96], [-3.921, 0.0, -1.96], [0.0, 0.0, -1.96], [-11.762, 0.0, -1.96], [-9.802, 1.386, -1.96], [-5.881, 1.386, -1.96], [-1.96, 1.386, -1.96], [-13.722, 1.386, -1.96], [-5.881, 2.772, 0.0], [-1.96, 2.772, 0.0], [-13.722, 2.772, 0.0], [-9.802, 2.772, 0.0], [-7.841, 4.158, 0.0], [-3.921, 4.158, 0.0], [0.0, 4.158, 0.0], [-11.762, 4.158, 0.0], [-3.921, 0.0, 1.96], [0.0, 0.0, 1.96], [-11.762, 0.0, 1.96], [-7.841, 0.0, 1.96], [-5.881, 1.386, 1.96], [-1.96, 1.386, 1.96], [-13.722, 1.386, 1.96], [-9.802, 1.386, 1.96], [-1.96, 2.772, 3.921], [-13.722, 2.772, 3.921], [-9.802, 2.772, 3.921], [-5.881, 2.772, 3.921], [-3.921, 4.158, 3.921], [0.0, 4.158, 3.921], [-11.762, 4.158, 3.921], [-7.841, 4.158, 3.921], [-0.019, -0.005, 5.892], [-11.763, 0.05, 5.828], [-7.829, -0.009, 5.892], [-3.926, -0.064, 5.989], [-1.992, 1.364, 5.863], [-13.743, 1.393, 5.878], [-9.781, 1.394, 5.88], [-5.857, 1.358, 5.863], [-11.759, 4.184, 7.729], [-2.013, 2.752, 7.805], [-13.718, 2.82, 7.81], [-5.843, 2.734, 7.812], [-9.806, 2.814, 7.818], [-0.041, 4.119, 7.84], [-7.802, 4.12, 7.843], [-3.938, 4.167, 8.083], [-1.979, 1.357, 9.72], [-11.758, 5.475, 9.719], [-13.707, 1.425, 9.734], [-9.812, 1.427, 9.753], [-5.909, 1.425, 9.785], [-15.609, 5.499, 9.802], [-7.905, 5.506, 9.802], [-4.005, 4.758, 10.591], [-2.035, 3.26, 11.363], [-11.738, 3.474, 11.281], [-3.909, 1.446, 11.327], [-5.717, 3.175, 11.525], [-14.558, 4.77, 11.904], [-8.905, 4.737, 11.904], [-14.446, 1.866, 12.024], [-9.026, 1.868, 12.038], [-1.495, 0.43, 12.536], [-6.3, 0.383, 12.578], [-11.738, 0.681, 12.559], [-0.277, 3.201, 13.204], [-7.5, 3.175, 13.218], [-13.094, 3.32, 13.34], [-10.386, 3.318, 13.353], [-4.827, 3.069, 13.697], [-2.536, 3.162, 13.965], [-14.415, 0.462, 14.616], [-9.052, 0.443, 14.609], [-3.917, 0.395, 14.814], [-1.336, 4.61, 15.424], [-6.415, 4.519, 15.361], [-11.763, 1.924, 15.279], [-1.331, 1.776, 15.432], [-11.766, 4.665, 15.29], [-6.476, 1.816, 15.393], [-14.422, 3.236, 16.254], [-9.109, 3.218, 16.227], [-3.898, 3.178, 16.614], [-10.451, 0.491, 17.147], [-5.226, 0.417, 17.342], [0.004, 0.438, 17.31], [-13.06, 0.503, 17.189], [-7.807, 0.388, 17.195], [-2.562, 0.42, 17.378], [-11.767, 3.258, 18.102], [-6.579, 3.191, 18.219], [-1.227, 3.213, 18.33], [-9.142, 1.841, 18.995], [-3.89, 1.795, 19.238], [-14.358, 1.852, 19.121], [-9.166, 4.606, 19.019], [-3.893, 4.592, 19.232], [-14.344, 4.612, 19.116], [-11.795, 0.475, 19.89], [-6.5, 0.422, 20.0], [-1.304, 0.445, 20.132], [-7.809, 3.204, 20.872], [-2.58, 3.217, 21.088], [-13.026, 3.25, 20.972], [-10.464, 3.216, 20.855], [-5.224, 3.186, 21.028], [0.007, 3.237, 21.035], [-9.196, 0.5, 21.703], [-3.943, 0.41, 22.04], [-14.318, 0.458, 21.896]]}, "structure_relaxed_in_r2scan": {"lattice_angstrom": [[0.0, 5.545, 0.0], [-15.682, 0.0, 0.0], [-5.187, 2.405, 38.288]], "species": ["Rh", "Rh", "Rh", "Rh", "Rh", "Rh", "Y", "Y", "Y", "Si", "Rh", "Rh", "Rh", "Rh", "Rh", "Y", "Y", "Y", "Ge", "Si", "Si", "Ge", "Ge", "Si", "Ge", "Y", "Si", "Ge", "Ge", "Ge", "Si", "Ge", "Si", "Si", "Si", "Si", "Si", "Ge", "Si", "Ge", "Ge", "Ge", "Si", "Si", "Si", "Si", "Ge", "Ge", "Ge", "Ge", "Si", "Si", "Si", "Si", "Ge", "Ge", "Ge", "Ge", "Si", "Si", "Si", "Si", "Ge", "Ge", "Ge", "Ge", "Si", "Si", "Si", "Si", "Ge", "Ge", "Ge", "Ge", "Si", "Si", "Si", "Si", "Ge", "Ge", "Ge", "Ge", "Si", "Si", "Si", "Si", "Ge", "Ge", "Ge", "Ge", "Si", "Si", "Si", "Si", "Ge", "Ge", "Ge", "Ge", "Ge", "Si", "Si", "Si", "Si", "Ge", "Ge", "Ge", "Ge", "Si", "Ge", "Ge", "Ge", "Si", "Si", "Si", "Ge", "Ge", "Rh", "Si", "Ge", "Ge", "Si", "Si", "Y", "Y", "Y", "Rh", "Rh", "Rh", "Rh", "Rh", "Si", "Y", "Y", "Y", "Rh", "Rh", "Rh", "Rh", "Rh", "Rh", "Y", "Y", "Y", "Rh", "Rh", "Rh", "Rh", "Rh", "Rh", "Y", "Y", "Y", "Rh", "Rh", "Rh", "Rh", "Rh", "Rh", "Y", "Y", "Y", "Rh", "Rh", "Rh", "Rh", "Rh", "Rh", "Y", "Y", "Y"], "cartesian_positions_angstrom": [[-6.511, 4.941, -15.619], [-1.432, 2.122, -15.55], [-6.462, 2.18, -15.556], [-1.429, 4.969, -15.508], [-11.775, 2.249, -15.394], [-11.782, 5.008, -15.384], [-3.94, 0.852, -14.879], [-9.171, 0.82, -14.755], [-14.351, 0.779, -14.654], [-2.565, 3.551, -13.951], [-7.695, 3.566, -13.636], [-4.997, 3.615, -13.584], [-10.387, 3.585, -13.466], [-0.201, 3.454, -13.508], [-13.049, 3.568, -13.351], [-6.454, 0.717, -12.944], [-1.275, 0.789, -12.817], [-11.77, 0.899, -12.646], [-3.837, 5.358, -12.146], [-8.955, 2.203, -12.113], [-14.469, 2.2, -12.033], [-9.018, 5.14, -12.036], [-14.616, 4.909, -11.991], [-6.555, 3.322, -11.58], [-11.639, 3.762, -11.315], [-3.692, 2.715, -11.234], [-7.489, 4.946, -10.12], [-10.263, 2.019, -10.041], [-6.037, 1.368, -9.818], [-1.794, 1.249, -9.805], [-15.523, 5.411, -9.775], [-13.822, 1.512, -9.765], [-11.804, 0.118, -9.742], [-3.929, 5.589, -9.745], [-1.911, 2.68, -7.884], [-5.973, 2.697, -7.82], [-9.843, 2.872, -7.834], [-7.848, 4.169, -7.854], [-13.667, 2.839, -7.791], [-3.952, 4.031, -7.882], [-11.759, 4.298, -7.757], [-15.672, 4.102, -7.803], [-11.764, 0.068, -5.807], [-7.854, 0.013, -5.895], [-3.918, -0.052, -5.917], [-0.003, 0.004, -5.887], [-13.726, 1.407, -5.873], [-9.801, 1.422, -5.902], [-5.874, 1.346, -5.862], [-1.975, 1.368, -5.882], [-9.802, 2.772, -3.921], [-5.881, 2.772, -3.921], [-1.96, 2.772, -3.921], [-13.722, 2.772, -3.921], [-11.762, 4.158, -3.921], [-7.841, 4.158, -3.921], [-3.921, 4.158, -3.921], [0.0, 4.158, -3.921], [-7.841, 0.0, -1.96], [-3.921, 0.0, -1.96], [0.0, 0.0, -1.96], [-11.762, 0.0, -1.96], [-9.802, 1.386, -1.96], [-5.881, 1.386, -1.96], [-1.96, 1.386, -1.96], [-13.722, 1.386, -1.96], [-5.881, 2.772, 0.0], [-1.96, 2.772, 0.0], [-13.722, 2.772, 0.0], [-9.802, 2.772, 0.0], [-7.841, 4.158, 0.0], [-3.921, 4.158, 0.0], [0.0, 4.158, 0.0], [-11.762, 4.158, 0.0], [-3.921, 0.0, 1.96], [0.0, 0.0, 1.96], [-11.762, 0.0, 1.96], [-7.841, 0.0, 1.96], [-5.881, 1.386, 1.96], [-1.96, 1.386, 1.96], [-13.722, 1.386, 1.96], [-9.802, 1.386, 1.96], [-1.96, 2.772, 3.921], [-13.722, 2.772, 3.921], [-9.802, 2.772, 3.921], [-5.881, 2.772, 3.921], [-3.921, 4.158, 3.921], [0.0, 4.158, 3.921], [-11.762, 4.158, 3.921], [-7.841, 4.158, 3.921], [-0.011, 0.003, 5.888], [-11.756, 0.045, 5.831], [-7.821, -0.01, 5.896], [-3.917, -0.051, 5.971], [-1.986, 1.371, 5.865], [-13.733, 1.392, 5.875], [-9.777, 1.392, 5.882], [-5.853, 1.36, 5.862], [-11.754, 4.195, 7.744], [-1.994, 2.746, 7.817], [-13.709, 2.823, 7.798], [-5.831, 2.72, 7.819], [-9.8, 2.825, 7.809], [-0.034, 4.116, 7.823], [-7.783, 4.112, 7.848], [-3.926, 4.176, 8.076], [-2.0, 1.32, 9.715], [-11.754, 5.514, 9.718], [-13.734, 1.424, 9.728], [-9.78, 1.432, 9.746], [-5.85, 1.406, 9.8], [-15.61, 5.463, 9.792], [-7.9, 5.494, 9.797], [-4.059, 4.835, 10.545], [-1.942, 3.273, 11.252], [-11.751, 3.471, 11.237], [-3.856, 1.476, 11.431], [-5.706, 3.195, 11.483], [-14.542, 4.726, 11.887], [-8.918, 4.701, 11.879], [-14.458, 1.911, 11.995], [-9.022, 1.943, 12.01], [-1.476, 0.406, 12.515], [-6.32, 0.402, 12.542], [-11.735, 0.694, 12.551], [-0.273, 3.184, 13.256], [-7.472, 3.182, 13.241], [-13.082, 3.309, 13.384], [-10.394, 3.322, 13.407], [-4.842, 3.035, 13.711], [-2.546, 3.102, 13.9], [-14.442, 0.459, 14.542], [-9.048, 0.457, 14.531], [-3.948, 0.39, 14.76], [-1.39, 4.609, 15.405], [-6.423, 4.547, 15.365], [-11.757, 1.925, 15.288], [-1.362, 1.732, 15.417], [-11.784, 4.724, 15.287], [-6.511, 1.787, 15.405], [-14.461, 3.227, 16.193], [-9.106, 3.234, 16.174], [-3.883, 3.187, 16.545], [-10.456, 0.52, 17.124], [-5.23, 0.444, 17.355], [-0.012, 0.408, 17.287], [-13.077, 0.544, 17.168], [-7.813, 0.384, 17.196], [-2.578, 0.424, 17.39], [-11.79, 3.272, 18.036], [-6.575, 3.199, 18.163], [-1.26, 3.223, 18.283], [-9.159, 1.855, 18.932], [-3.896, 1.797, 19.226], [-14.393, 1.864, 19.068], [-9.188, 4.606, 18.978], [-3.905, 4.604, 19.221], [-14.354, 4.605, 19.057], [-11.803, 0.471, 19.883], [-6.522, 0.416, 19.989], [-1.315, 0.474, 20.126], [-7.829, 3.168, 20.786], [-2.596, 3.268, 21.049], [-13.05, 3.254, 20.922], [-10.472, 3.183, 20.781], [-5.244, 3.17, 20.958], [0.016, 3.269, 20.978], [-9.201, 0.463, 21.69], [-3.965, 0.423, 22.028], [-14.318, 0.454, 21.9]]}}, {"contact_face": "(110)", "contact_strains_percent": [4.6, 4.6], "area_angstrom2": 43.5, "formula": "Ge25Rh21Si26Y12", "electron_barrier_eV": 0.66, "hole_barrier_eV": 0.37, "interface_energy_J_per_m2": -0.22, "rough_electron_barriers_at_the_semiconductors_upper_and_lower_faces_from_the_field_in_its_middle_eV": [0.42, 0.91], "depth_of_the_deepest_atom_whose_bonding_differs_from_the_bulks_angstrom": 3.8, "k_mesh": [6, 4, 1], "largest_force_eV_per_angstrom": 0.058, "relaxation_settled": true, "thickest_mixed_layer_angstrom": 3.7, "contact_atoms": 33, "contact_atoms_over_3.6_angstrom_from_the_semiconductors": 14, "structure_from_the_learned_potential": {"lattice_angstrom": [[0.0, 5.545, 0.0], [-7.841, 0.0, 0.0], [0.447, 1.987, 37.98]], "species": ["Y", "Rh", "Y", "Rh", "Rh", "Rh", "Si", "Ge", "Si", "Y", "Rh", "Si", "Ge", "Si", "Ge", "Y", "Si", "Ge", "Si", "Ge", "Si", "Si", "Ge", "Ge", "Si", "Si", "Ge", "Ge", "Si", "Si", "Ge", "Ge", "Si", "Si", "Ge", "Ge", "Si", "Si", "Ge", "Ge", "Si", "Si", "Ge", "Ge", "Si", "Si", "Ge", "Ge", "Ge", "Ge", "Si", "Si", "Si", "Si", "Rh", "Ge", "Ge", "Y", "Si", "Si", "Rh", "Ge", "Y", "Ge", "Rh", "Rh", "Rh", "Y", "Y", "Rh", "Rh", "Rh", "Y", "Y", "Rh", "Rh", "Rh", "Rh", "Y", "Y", "Rh", "Rh", "Rh", "Rh"], "cartesian_positions_angstrom": [[-4.998, 4.521, -15.186], [-2.136, 0.258, -14.926], [-7.128, 1.724, -14.885], [-2.126, 3.123, -14.896], [-4.177, 1.703, -13.465], [-0.026, 4.42, -13.444], [-1.777, 1.674, -13.11], [-5.767, 3.357, -12.573], [-5.922, 0.25, -12.619], [-2.951, 4.546, -12.266], [-8.051, 0.9, -11.485], [-0.364, 4.126, -11.042], [-4.027, 1.74, -10.955], [-1.743, 2.257, -10.234], [-6.527, 2.389, -10.159], [-5.803, -0.321, -9.675], [-1.87, 2.815, -7.913], [-3.822, 4.176, -7.966], [-5.929, 2.823, -7.766], [-0.014, 4.315, -7.817], [-3.897, -0.055, -5.94], [-0.029, 0.025, -5.829], [-5.871, 1.332, -5.866], [-1.969, 1.403, -5.924], [-1.96, 2.772, -3.921], [-5.881, 2.772, -3.921], [-3.921, 4.158, -3.921], [0.0, 4.158, -3.921], [0.0, 0.0, -1.96], [-3.921, 0.0, -1.96], [-1.96, 1.386, -1.96], [-5.881, 1.386, -1.96], [-5.881, 2.772, 0.0], [-1.96, 2.772, 0.0], [0.0, 4.158, 0.0], [-3.921, 4.158, 0.0], [-3.921, 0.0, 1.96], [0.0, 0.0, 1.96], [-5.881, 1.386, 1.96], [-1.96, 1.386, 1.96], [-1.96, 2.772, 3.921], [-5.881, 2.772, 3.921], [-3.921, 4.158, 3.921], [0.0, 4.158, 3.921], [-0.0, 0.012, 5.842], [-3.933, -0.023, 5.935], [-1.986, 1.353, 5.827], [-5.88, 1.417, 5.946], [-3.909, 4.202, 7.959], [0.004, 4.215, 7.822], [-8.127, 0.843, 8.974], [-1.629, 2.45, 7.911], [-5.866, 2.843, 7.953], [-4.268, 5.437, 9.975], [-2.216, 3.698, 9.749], [-2.244, 1.178, 10.42], [-6.069, 1.835, 10.159], [-7.422, 4.662, 11.038], [-3.843, 3.654, 11.556], [-7.432, 2.17, 12.337], [-1.866, 2.48, 12.421], [-1.819, 5.199, 12.944], [-4.688, 1.05, 12.808], [-6.101, 3.971, 13.557], [-7.553, 0.56, 13.922], [-3.686, 3.909, 13.943], [-5.65, 2.326, 15.34], [-0.718, 3.54, 15.308], [-2.687, 0.892, 15.546], [-5.521, 5.202, 15.569], [-3.609, 3.653, 16.618], [-7.607, 0.935, 16.604], [-4.724, 0.968, 18.043], [-6.552, 3.73, 17.932], [-1.66, 5.031, 17.896], [-1.666, 2.32, 17.93], [-7.556, 0.918, 19.214], [-3.648, 3.704, 19.209], [-0.764, 3.688, 20.478], [-2.53, 0.91, 20.359], [-5.642, 2.363, 20.513], [-5.621, 5.054, 20.517], [-3.614, 3.706, 21.784], [-7.584, 0.906, 21.812]]}, "structure_relaxed_in_r2scan": {"lattice_angstrom": [[0.0, 5.545, 0.0], [-7.841, 0.0, 0.0], [0.458, 2.075, 37.94]], "species": ["Y", "Rh", "Y", "Rh", "Rh", "Rh", "Si", "Ge", "Si", "Y", "Rh", "Si", "Ge", "Si", "Ge", "Y", "Si", "Ge", "Si", "Ge", "Si", "Si", "Ge", "Ge", "Si", "Si", "Ge", "Ge", "Si", "Si", "Ge", "Ge", "Si", "Si", "Ge", "Ge", "Si", "Si", "Ge", "Ge", "Si", "Si", "Ge", "Ge", "Si", "Si", "Ge", "Ge", "Ge", "Ge", "Si", "Si", "Si", "Si", "Rh", "Ge", "Ge", "Y", "Si", "Si", "Rh", "Ge", "Y", "Ge", "Rh", "Rh", "Rh", "Y", "Y", "Rh", "Rh", "Rh", "Y", "Y", "Rh", "Rh", "Rh", "Rh", "Y", "Y", "Rh", "Rh", "Rh", "Rh"], "cartesian_positions_angstrom": [[-4.994, 4.431, -15.139], [-2.14, 0.134, -14.921], [-7.127, 1.642, -14.848], [-2.104, 3.045, -14.91], [-4.134, 1.622, -13.486], [-0.049, 4.411, -13.413], [-1.743, 1.574, -13.156], [-5.79, 3.273, -12.552], [-5.878, 0.185, -12.6], [-2.95, 4.437, -12.292], [-7.986, 0.905, -11.515], [-0.385, 4.228, -10.932], [-3.954, 1.669, -10.975], [-1.694, 2.248, -10.24], [-6.538, 2.467, -10.216], [-5.836, -0.242, -9.545], [-1.874, 2.777, -7.909], [-3.8, 4.183, -7.972], [-5.928, 2.851, -7.787], [-0.063, 4.318, -7.799], [-3.902, -0.059, -5.938], [-0.03, 0.035, -5.823], [-5.871, 1.348, -5.877], [-1.979, 1.4, -5.914], [-1.96, 2.772, -3.921], [-5.881, 2.772, -3.921], [-3.921, 4.158, -3.921], [0.0, 4.158, -3.921], [0.0, 0.0, -1.96], [-3.921, 0.0, -1.96], [-1.96, 1.386, -1.96], [-5.881, 1.386, -1.96], [-5.881, 2.772, 0.0], [-1.96, 2.772, 0.0], [0.0, 4.158, 0.0], [-3.921, 4.158, 0.0], [-3.921, 0.0, 1.96], [0.0, 0.0, 1.96], [-5.881, 1.386, 1.96], [-1.96, 1.386, 1.96], [-1.96, 2.772, 3.921], [-5.881, 2.772, 3.921], [-3.921, 4.158, 3.921], [0.0, 4.158, 3.921], [0.004, 0.037, 5.815], [-3.914, -0.027, 5.935], [-1.987, 1.384, 5.856], [-5.865, 1.418, 5.952], [-3.897, 4.226, 7.996], [0.036, 4.222, 7.77], [-8.247, 0.755, 8.988], [-1.592, 2.504, 7.929], [-5.829, 2.851, 7.945], [-4.314, 5.436, 10.007], [-2.257, 3.693, 9.82], [-2.317, 1.193, 10.446], [-6.169, 1.781, 10.115], [-7.3, 4.623, 11.002], [-3.936, 3.662, 11.612], [-7.484, 2.156, 12.277], [-1.907, 2.419, 12.473], [-1.805, 5.12, 12.875], [-4.701, 1.077, 12.83], [-6.094, 3.971, 13.527], [-7.543, 0.542, 13.88], [-3.672, 3.977, 14.005], [-5.683, 2.328, 15.305], [-0.702, 3.506, 15.246], [-2.67, 0.881, 15.494], [-5.523, 5.225, 15.577], [-3.605, 3.623, 16.645], [-7.646, 0.967, 16.609], [-4.681, 0.972, 17.998], [-6.552, 3.734, 17.886], [-1.666, 5.026, 17.906], [-1.676, 2.31, 17.962], [-7.563, 0.861, 19.186], [-3.646, 3.732, 19.19], [-0.746, 3.657, 20.494], [-2.532, 0.885, 20.378], [-5.624, 2.344, 20.441], [-5.612, 5.058, 20.471], [-3.629, 3.669, 21.73], [-7.528, 0.923, 21.764]]}}], "notes_on_the_results": {"notes": ["at hole barriers under 0.13 eV the Fermi level is inside r²SCAN's own valence band, whose holes may hold the barrier up", "in all of its cells the two crystals have mixed, so the interface isn't abrupt: the barrier there is that of the mixed layer found, and not of the contact's own crystal and face, and the interface energy includes the heat of that reaction, as far as this thin cell and short search let it go", "the search could add or remove atoms at the chemical potentials given, as if from a reservoir, and the interface energy includes what that gained; had the two crystals been their only source, with pure elements left over, the same cells would give 0.09 J/m², or less if those elements reacted in turn"]}, "run_times": ["structure search with the learned potential PET-MAD, 3 runs (84 to 170 atoms): 539 to 995 s each on 16 vCPUs (AMD EPYC).", "r²SCAN relaxation in our DFT code, 3 runs (84 to 170 atoms): 84 to 713 s each on 16 vCPUs (AMD EPYC).", "r²SCAN single point in our DFT code (161 atoms): 723 s on 16 vCPUs (AMD EPYC).", "r²SCAN single point in our DFT code (170 atoms): 120 s on 60 vCPUs (AMD EPYC).", "r²SCAN single point in our DFT code (84 atoms): 109 s on 16 vCPUs (Intel Xeon)."]}